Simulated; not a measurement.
{"material": "amorphous LiNbO₃", "nominal_atomic_percent": {"Li": 20.0, "Nb": 20.0, "O": 60.0}, "how_its_cells_were_made": "The learned potential PET-MAD-S 1.6 cooled 6 melts of about 100 atoms (starting temperature 3400 to 4100 K) at 95 to 110 K/ps, with its pressure corrected to DFT's, to 45% of their starting temperature, and then to 300 K in a few ps. VASP, in r²SCAN+rVV10 without spin, then relaxed each glass's atoms and volume at 0 K. Springs kept the hot anions from pairing. So fast a quench leaves more disorder than a real glass has, and the composition may really crystallise or unmix.", "cell": "Number 1 of 6. One cell's values scatter about the glass's.", "atoms_in_the_cell": {"Li": 20, "Nb": 20, "O": 60}, "structure": {"method": "A learned potential's quench, last relaxed in r²SCAN+rVV10 by our DFT code.", "cubic_cell_side_angstrom": 10.866, "positions_angstrom": {"Li": [[2.19, 0.34, 8.47], [5.63, 6.12, 5.95], [9.91, 0.07, 7.95], [3.94, 8.44, 0.36], [7.46, 10.5, 6.16], [1.55, 0.28, 2.05], [0.92, 8.58, 7.02], [6.78, 9.69, 0.82], [5.3, 0.95, 5.28], [3.49, 1.86, 0.29], [6.4, 2.39, 7.19], [2.43, 6.23, 6.15], [8.24, 4.34, 0.38], [1.63, 3.37, 9.86], [7.16, 4.63, 9.02], [9.97, 3.07, 2.04], [1.32, 8.2, 4.26], [7.9, 10.49, 3.39], [8.29, 7.1, 0.22], [8.19, 9.16, 9.07]], "Nb": [[5.4, 7.38, 8.82], [8.98, 8.05, 5.85], [4.02, 4.5, 7.89], [5.06, 10.79, 8.67], [2.06, 4.03, 1.83], [6.34, 7.77, 3.13], [3.32, 3.34, 5.3], [9.91, 0.63, 0.9], [0.46, 8.94, 9.95], [7.61, 1.51, 10.21], [5.44, 1.96, 2.47], [3.96, 9.11, 6.05], [10.17, 5.77, 8.68], [4.0, 10.07, 3.05], [9.02, 2.34, 5.31], [2.31, 6.31, 9.84], [7.74, 4.86, 3.44], [10.87, 5.02, 4.17], [0.78, 2.71, 7.17], [4.86, 5.15, 0.78]], "O": [[8.34, 0.74, 4.82], [4.61, 2.47, 4.35], [10.11, 1.58, 6.78], [6.7, 10.67, 9.79], [9.65, 8.31, 10.17], [1.22, 6.22, 4.62], [6.22, 1.7, 0.79], [2.32, 9.46, 2.89], [7.67, 8.6, 4.47], [6.32, 4.6, 10.8], [8.59, 9.35, 7.11], [0.78, 7.21, 8.68], [4.07, 1.13, 9.52], [5.96, 0.41, 7.06], [2.69, 5.6, 1.01], [2.45, 8.18, 5.89], [10.83, 3.59, 5.39], [3.5, 10.16, 7.54], [10.77, 1.34, 2.33], [7.64, 3.24, 6.01], [7.45, 8.14, 1.79], [9.3, 6.65, 7.2], [0.27, 4.63, 2.27], [2.11, 2.0, 5.94], [3.25, 6.5, 8.18], [9.29, 5.99, 4.45], [5.43, 6.21, 2.17], [4.88, 8.54, 4.28], [4.12, 3.52, 1.63], [3.73, 0.87, 2.05], [2.28, 3.8, 3.74], [7.03, 7.63, 9.45], [4.04, 5.09, 5.78], [0.86, 5.12, 9.99], [2.17, 4.25, 7.11], [4.41, 6.68, 10.44], [5.05, 9.0, 1.85], [3.83, 10.67, 4.92], [8.24, 5.48, 1.87], [5.36, 8.07, 6.98], [7.2, 2.64, 8.9], [4.66, 9.04, 9.49], [6.68, 6.18, 4.36], [8.82, 5.48, 9.84], [6.54, 3.47, 2.92], [4.52, 2.91, 7.1], [10.42, 4.12, 7.91], [0.66, 9.92, 8.42], [9.23, 0.53, 9.76], [2.06, 8.02, 10.71], [9.1, 3.45, 3.65], [0.56, 10.33, 0.44], [5.98, 0.42, 3.33], [8.44, 10.67, 1.52], [1.29, 1.96, 8.72], [5.69, 5.48, 8.03], [1.74, 2.66, 0.72], [8.91, 2.42, 0.56], [3.46, 4.37, 9.7], [10.6, 8.57, 5.38]]}}, "density": {"method": "The volume that VASP's r²SCAN+rVV10 gave after the learned potential's quench.", "known_error": "It was 4% from the measured density (root mean square) in 45 oxide glasses and dense films.", "g_per_cm3": 3.83}, "thermal_conductivity": {"method": "Calculated by the harmonic theory of Allen and Feldman, in r²SCAN+rVV10 without spin, by our plane-wave PAW DFT code. That relaxed the cell's atoms again at its volume, to 0.003 eV/Å, and found its force constants by perturbation theory, at 500 eV and Γ. They were interpolated to 4×4×4 wavevectors, with the long-ranged forces of the Born charges. A mode's diffusivity sums its couplings to the others by the heat flux, and we gave that sum's delta function a Gaussian's standard deviation of 1.1 meV, which is four spacings of the lower half of the modes. The modes have Bose–Einstein statistics, and the structure is frozen at every temperature. Anharmonicity, the long free paths of sound waves, any electrons' heat and a film's interfaces are left out.", "known_error": "It usually reads low, and it failed its check on films. For about 55 bulk oxide glasses at room temperature, it gave a median 0.8 of the measured value, and 0.65 to 1.1 for eight in ten. About a quarter of those were measured as diffusivities, which we multiplied by our own heat capacities. For 19 oxide and nitride films the median was 0.8 too, but that range was 0.5 to 1.6, and it predicted the changes between one laboratory's films no better than assuming none. In–Zn and In–Ga–Zn oxides read 0.45 to 0.75, and no oxide of Hf or Zr could be checked. Other temperatures are nearly unchecked, and the cold values can be much lower still, as Si₃N₄'s was at 100 K.", "at_300_k_w_per_m_k": 0.766, "along_x_y_and_z_at_300_k_w_per_m_k": [0.79, 0.731, 0.776], "by_temperature_w_per_m_k": {"100 K": 0.366, "150 K": 0.521, "200 K": 0.63, "250 K": 0.709, "300 K": 0.766, "400 K": 0.839, "500 K": 0.881, "600 K": 0.907}}, "dielectric_response": {"method": "Perturbation theory in r²SCAN+rVV10 by our DFT code, on a shifted 2×2×2 mesh, with the ions' part from the harmonic modes at Γ. One soft mode can dominate that part in a cell.", "known_error": "These weren't themselves checked against measurements. In 356 oxide cells both constants were a median 2% above those of a method in VASP, whose static constant erred by about 25% against measured oxides. That one was 1.6 to 1.8 times too high for five of nine films with much La or Zr, and only 0.4 to 0.6 of the four highest measured constants, those of Nb₂O₅, SrTa₂O₆, LaLuO₃ and a bismuth borate.", "electronic_dielectric_constant": 3.67, "static_dielectric_constant": 14.4, "mean_born_charges_e": {"Li": 1.19, "Nb": 5.12, "O": -2.1}}, "run_times": ["r²SCAN+rVV10 relaxation, perturbation theory with a field and Allen–Feldman sums in our DFT code (100 atoms): 456 s on 16 vCPUs (AMD EPYC)."]}